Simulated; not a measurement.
{"formula": "GdFeB4", "space_group": "Pbam", "property": "Bader charges", "method": {"name": "r²SCAN, with Bader's analysis of the density", "program": "our DFT code", "known_error": "In our tests on over 100 crystals, our DFT code's and VASP's mean charges of an element differed by 0.01 e in the median, and by about 0.3 e at most, in perchlorates, where our DFT code's match a calculation with all the electrons."}, "notes": ["A Bader charge is not an oxidation state: in a salt it's usually smaller, and in an alloy it also counts how the atoms share the space.", "Our own script averages the atoms' charges, and gives any maximum of the density on a bond between two like atoms of a non-metal or metalloid to those atoms.", "Electrons between the atoms, as in an electride, count as an atom's unless the density has a maximum there.", "The remaining notes are on the crystal's structure and ground state.", "r²SCAN can give a metal moments that are too large, or that the real one lacks, and can choose the wrong order."], "caution": "The crystal's structure or ground state is in some doubt; see the notes after the results.", "structure": {"cell": {"a": 5.926, "b": 11.477, "c": 3.445}, "sites": [["Gd", "4g", 0.1266, 0.1505, 0], ["Fe", "4g", 0.1279, 0.4164, 0], ["B", "4h", 0.022, 0.6895, 0.5], ["B", "4h", 0.112, 0.5463, 0.5], ["B", "4h", 0.1401, 0.9669, 0.5], ["B", "4h", 0.2204, 0.8172, 0.5]], "relaxed_in": "r²SCAN", "starting_structure": "a calculated one from the Materials Project"}, "values": {"mean_charges_e": {"Gd": 1.64, "Fe": 0.49, "B": -0.53}, "mean_basin_volumes_Å3": {"Gd": 14.0, "Fe": 9.9, "B": 8.7}}, "ground_state": {"method": "r²SCAN", "program": "our DFT code", "energy_above_hull_meV_per_atom": 0, "magnetic_order": "ferrimagnetic"}, "notes_on_the_results": {"notes": ["The remaining notes are on the crystal's structure and ground state.", "One compound that might be among its lowest competing phases, Gd₂Fe₇B₇ (from the Materials Project, space group Pccn, with 128 atoms in its primitive cell), went uncalculated, so the energy above the hull may be too low."]}, "run_times": {"this_property": ["Our DFT code, r²SCAN single point with Bader charges (24 atoms, 360 k-points, spin-polarised): 67 s on 16 vCPUs (AMD EPYC)."]}}